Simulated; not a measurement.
{"material": "amorphous Ge₄₀Si₈Se₅₂", "family": "selector and phase-change alloys", "design": {"base": "Se", "second": "Si", "second_percent": 8, "third": "Ge", "third_percent": 40, "fourth": null, "fourth_percent": 0}, "nominal_atomic_percent": {"Ge": 40.0, "Se": 52.0, "Si": 8.0}, "method": "One cell of this glass, which learned potentials quenched from the melt and DFT then relaxed. One cell's values scatter about the glass's. The melts were cooled under a load, which was chosen to bring six trial glasses near their measured densities. So fast a quench leaves more disorder than a real glass has, and the composition may really crystallise or unmix. VASP then calculated the cells in r²SCAN+rVV10 at one k-point, without spin. A cell counts as relaxed if no force is over 0.15 eV/Å. A learned potential proposes how the ions follow a strain or a field, and directions in which it slides are pinned. That can leave one cell's modulus a fifth too high. The moduli are Voigt's averages, an upper bound. Neighbours are counted within 0.4 Å of the sum of their covalent radii but not across four-membered rings, and their means are over the atoms. The mean bond length averages each kind of bond's median. The formation energy is from the elements' crystals and molecules, whose runs had their own cutoff and k-meshes, with no correction. The electrons' responses are plain r²SCAN's. The spectrum is of independent electrons on a finer mesh, with the empty bands raised by HSE06's shift. Tauc's line is fitted where α is 100,000 to 400,000 per cm. The index is at 1550 nm, from that spectrum alone. The index leaves out the defects' absorption, below the Tauc gap or under 0.25 eV in r²SCAN. A nearly gapless cell's index can be a fifth from the others'.", "check_against_measurements": {"summary": "Against measurements on chalcogenide films and glasses, this method's mean error, and its root-mean-square error in a change, were: density 3% low and 4% (32 cases, and 1 with no value); Young's modulus 14% low and 20% (32 cases); index 7% high and 11% (18 cases); dielectric constant κ 4% high and 24% (8 cases, and 2 with no value); Tauc gap 22% low and 29% (27 cases). Over amorphous materials of all sorts, they were 1% high and 2% for 50 bond lengths, and 1% high and 13% for 53 coordination numbers. Between like materials the Tauc gap did no better than predicting no change. There were too few cases to judge dielectric constant κ. No formation energy or thermal conductivity was compared.", "properties": {"density": {"bar": "met", "least_change_taken_as_resolved": "10%"}, "Young's modulus": {"bar": "missed, with an error in a change of 20%, against a bar of 13% and 44% for predicting no change", "least_change_taken_as_resolved": "22%"}, "refractive index": {"bar": "missed, with an error in a change of 11%, against a bar of 3.5% and 22% for predicting no change", "least_change_taken_as_resolved": "13%"}, "mean bond length": {"bar": "missed, with an error in a change of 2.7% among films, against a bar of 2% and 22% for predicting no change", "least_change_taken_as_resolved": "4%"}, "mean coordination number": {"bar": "missed, with an error in a change of 13% (15% among films), against a bar of 10% and 69% for predicting no change", "least_change_taken_as_resolved": "17%"}}, "failed": {"Tauc gap, between like materials": "an error in a change of 29%, against a bar of 9% and 24% for predicting no change"}}, "atoms_in_the_cell": {"Ge": 40, "Se": 52, "Si": 8}, "density_g_per_cm3": 4.442, "youngs_modulus_gpa": 26.558, "mean_coordination": 2.94, "mean_bond_length_angstrom": 2.464, "formation_energy_ev_per_atom": -0.158, "static_dielectric_constant": 15.335, "refractive_index": 3.161, "tauc_gap_ev": 0.999, "bulk_modulus_gpa": 19.328, "shear_modulus_gpa": 10.448, "electronic_dielectric_constant": 9.106, "hse06_gap_between_levels_at_gamma_ev": 1.172, "failures": [], "structure_from_the_learned_potential": {"cubic_cell_side_angstrom": 13.915, "positions_angstrom": {"Ge": [[13.293, 1.536, 11.883], [11.329, 3.547, 4.506], [7.561, 2.441, 11.958], [4.419, 5.18, 5.529], [9.846, 5.258, 8.758], [1.959, 11.394, 6.807], [3.114, 10.143, 3.813], [10.645, 1.452, 5.593], [7.854, 13.648, 8.438], [4.614, 13.446, 10.579], [0.93, 4.233, 5.118], [8.931, 9.053, 1.537], [3.562, 1.665, 7.641], [9.928, 1.156, 9.346], [7.213, 10.732, 11.221], [8.788, 9.457, 8.83], [11.498, 11.924, 10.468], [6.855, 4.295, 1.077], [3.087, 2.023, 13.789], [9.226, 5.127, 1.228], [1.42, 7.931, 5.656], [13.464, 2.426, 7.909], [11.735, 8.589, 1.309], [5.928, 12.676, 3.526], [5.343, 10.595, 12.847], [5.556, 4.59, 9.965], [1.479, 2.004, 6.262], [0.032, 8.98, 8.25], [11.738, 11.673, 6.524], [13.322, 5.198, 1.847], [11.527, 12.277, 0.665], [5.327, 11.319, 1.381], [3.485, 4.654, 13.823], [9.711, 10.641, 11.773], [10.615, 5.999, 4.492], [6.087, 2.128, 2.172], [4.574, 1.347, 4.156], [9.903, 2.913, 2.308], [13.116, 2.987, 2.859], [2.973, 1.307, 11.302]], "Se": [[8.145, 7.546, 13.599], [3.223, 3.078, 9.605], [12.667, 5.294, 13.454], [6.37, 9.239, 2.278], [11.202, 13.661, 4.006], [3.387, 7.822, 4.131], [11.761, 0.66, 7.702], [11.547, 9.39, 5.41], [8.18, 11.607, 3.891], [9.192, 11.236, 0.142], [2.515, 9.07, 7.675], [11.384, 7.046, 8.322], [5.226, 6.327, 7.629], [5.369, 5.979, 1.931], [4.798, 11.189, 5.102], [5.253, 2.737, 6.273], [7.064, 13.202, 11.007], [0.984, 0.269, 10.47], [3.025, 3.138, 3.154], [0.933, 10.493, 4.67], [13.658, 11.462, 8.224], [12.685, 4.298, 6.593], [2.3, 5.348, 6.782], [4.387, 13.381, 8.176], [12.371, 10.682, 2.29], [10.922, 8.505, 11.801], [8.013, 6.427, 9.808], [0.264, 8.598, 0.044], [2.984, 10.924, 1.598], [8.658, 4.674, 6.74], [7.021, 2.698, 9.531], [12.895, 3.458, 10.122], [8.338, 0.947, 1.898], [11.009, 0.302, 11.371], [1.692, 5.914, 1.562], [9.742, 3.839, 12.097], [12.579, 7.034, 3.252], [3.552, 11.54, 11.582], [9.527, 11.748, 7.993], [13.024, 11.572, 12.523], [6.003, 4.347, 12.713], [6.397, 9.895, 9.182], [0.71, 8.685, 10.624], [4.546, 8.319, 12.955], [8.25, 8.316, 6.486], [8.597, 6.281, 3.328], [8.279, 1.105, 5.619], [2.19, 5.643, 11.859], [11.77, 1.993, 1.154], [5.111, 0.814, 0.384], [1.357, 0.597, 0.898], [1.062, 0.229, 4.66]], "Si": [[0.756, 6.368, 13.421], [6.07, 7.713, 0.593], [8.936, 13.682, 3.862], [10.536, 3.388, 10.071], [10.527, 7.644, 6.309], [7.45, 6.425, 7.587], [13.048, 9.328, 12.054], [1.259, 1.697, 2.881]]}}, "structure_relaxed_by_dft": {"cubic_cell_side_angstrom": 13.933, "positions_angstrom": {"Ge": [[13.311, 1.288, 11.858], [11.169, 3.554, 4.22], [7.445, 2.421, 12.072], [4.53, 5.069, 5.473], [9.958, 5.227, 8.821], [1.884, 11.369, 6.771], [3.182, 10.192, 3.871], [10.748, 1.549, 5.521], [7.849, 13.622, 8.387], [4.676, 13.486, 10.602], [0.875, 4.221, 5.136], [8.93, 9.152, 1.57], [3.545, 1.559, 7.585], [9.906, 1.171, 9.241], [7.182, 10.695, 11.285], [8.733, 9.333, 8.94], [11.532, 11.787, 10.415], [6.899, 4.342, 1.044], [3.102, 2.066, 13.732], [9.24, 5.289, 1.115], [1.437, 7.864, 5.583], [13.54, 2.485, 7.928], [11.69, 8.558, 1.328], [6.05, 12.732, 3.609], [5.361, 10.667, 12.973], [5.448, 4.461, 9.967], [1.476, 1.968, 6.206], [13.84, 9.076, 8.316], [11.544, 11.703, 6.465], [13.396, 5.229, 1.866], [11.476, 12.321, 0.751], [5.42, 11.396, 1.481], [3.495, 4.688, 13.924], [9.7, 10.662, 11.79], [10.602, 5.984, 4.525], [6.121, 2.155, 2.156], [4.572, 1.263, 4.052], [9.896, 3.024, 2.081], [13.124, 2.981, 2.779], [2.98, 1.298, 11.262]], "Se": [[8.059, 7.739, 13.598], [3.152, 3.057, 9.5], [12.739, 5.368, 13.492], [6.39, 9.284, 2.414], [11.301, 13.83, 3.86], [3.535, 7.884, 4.23], [11.765, 0.737, 7.622], [11.483, 9.392, 5.411], [8.323, 11.619, 3.897], [9.185, 11.325, 0.145], [2.373, 9.018, 7.685], [11.456, 7.074, 8.364], [5.265, 6.147, 7.672], [5.412, 6.005, 1.983], [4.832, 11.288, 5.193], [5.263, 2.576, 6.2], [7.112, 13.189, 11.017], [1.05, 0.186, 10.34], [3.026, 3.144, 3.109], [0.938, 10.446, 4.621], [13.543, 11.587, 8.067], [12.838, 4.375, 6.7], [2.397, 5.326, 6.688], [4.368, 13.316, 8.214], [12.307, 10.67, 2.306], [10.976, 8.541, 11.877], [8.064, 6.314, 9.893], [0.288, 8.693, 0.091], [3.056, 11.045, 1.698], [8.723, 4.557, 6.83], [6.856, 2.509, 9.641], [12.951, 3.348, 10.237], [8.366, 0.981, 1.881], [10.989, 0.177, 11.202], [1.708, 6.042, 1.641], [9.768, 3.696, 12.162], [12.554, 7.034, 3.293], [3.575, 11.672, 11.741], [9.51, 11.672, 8.133], [12.953, 11.674, 12.622], [5.967, 4.446, 12.717], [6.339, 9.818, 9.26], [0.738, 8.972, 10.651], [4.45, 8.433, 13.15], [8.247, 8.198, 6.555], [8.583, 6.295, 3.345], [8.388, 1.09, 5.62], [2.244, 5.731, 11.947], [11.812, 2.116, 0.968], [5.146, 0.838, 0.336], [1.371, 0.606, 0.838], [1.056, 0.216, 4.589]], "Si": [[0.795, 6.476, 13.487], [6.045, 7.797, 0.694], [9.028, 13.719, 3.826], [10.608, 3.328, 10.143], [10.539, 7.618, 6.356], [7.494, 6.287, 7.679], [13.08, 9.428, 12.136], [1.266, 1.717, 2.816]]}}, "run_times": ["melt and quench on a learned NEP in LAMMPS, and an anneal on PET-MAD-S 1.6, 6 runs (100 atoms): 733 to 1,246 s each on 4 vCPUs (AMD EPYC, Intel Xeon).", "r²SCAN+rVV10 relaxation in VASP, 6 runs (100 atoms): 449 to 1,359 s each on 16 vCPUs (AMD EPYC, Intel Xeon).", "r²SCAN response to a field in VASP, 3 runs (100 atoms): 1,723 to 2,166 s each on 16 vCPUs (AMD EPYC).", "r²SCAN+rVV10 force constants in VASP, 3 runs (100 atoms): 600 to 848 s each on 16 vCPUs (AMD EPYC, Intel Xeon).", "r²SCAN+rVV10 elastic constants in VASP, 6 runs (100 atoms): 704 to 3,212 s each on 16 vCPUs (AMD EPYC, Intel Xeon).", "HSE06 levels in VASP, 4 runs (100 atoms): 108 to 271 s each on 16 vCPUs (AMD EPYC, Intel Xeon).", "r²SCAN optical spectrum in VASP, 4 runs (100 atoms): 506 to 848 s each on 16 vCPUs (AMD EPYC).", "r²SCAN response to a field in VASP, with no result: 85 s on 16 vCPUs (AMD EPYC)."]}